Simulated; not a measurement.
{"formula": "SiC", "crystal": "4H-SiC", "space_group": "P6_3mc", "property": "how much a point defect lowers the lattice thermal conductivity", "of": {"defect": "H on C's site", "site": "2a (0, 0, 0.1874)", "charge": 3, "unpaired_electrons": 0, "masses_amu": {"H": 1.0, "C": 12.0}, "1e20_per_cm3_as_percent_of_the_atoms": 0.1}, "method": {"programs": "VASP 6.6.1, with our own scripts for the relaxations and force constants", "steps": ["The defect's spin and starting structure were taken from a separate search of ours in VASP, among several structures. By that search's energies in r²SCAN, set against HSE06's band edges, this is its stable charge for Fermi levels from 0 to 0.9 eV above the valence-band top, in a gap of 3.14 eV.", "The aim was to relax it in r²SCAN in supercells of 72 and 256 sites, and in HSE06 and PBEsol in 72, in a uniform background charge, and to take its force constants from moving the nearby atoms by ±0.02 Å, for its scattering of phonons. The runs have a cutoff of 420 eV and one k-point, away from Γ, but for r²SCAN's relaxation in the small supercell, which has 3 symmetric ones."], "sites_in_the_supercells": {"small": 72, "large": 256}}, "no_result": "Its force constants in r²SCAN, in the small supercell, leave one distortion unstable, but relaxing along that gained under 1 meV. So either its well is too flat for these force constants to resolve, or the single k-point has softened it, and no harmonic scattering rates can be given.", "structure": {"host": {"cell_in_Å": {"r²SCAN": {"a": 3.076, "c": 10.071}, "HSE06": {"a": 3.069, "c": 10.048}, "PBEsol": {"a": 3.079, "c": 10.08}}, "sites_in_r²SCAN": [["Si", "2a", 0.0, 0.0, 0.0], ["Si", "2b", 0.3333, 0.6667, 0.25], ["C", "2a", 0.0, 0.0, 0.1874], ["C", "2b", 0.3333, 0.6667, 0.4381]], "starting_structure": "a calculated one from the Alexandria database"}}, "notes": ["VASP prints its BRMIX warning once in a charged cell's first, rough run, since that starts from neutral atoms' density. That one is harmless."], "run_times": ["r²SCAN relaxation in VASP, 3 runs (72 atoms): 324 to 995 s each on 32 vCPUs (AMD EPYC).", "r²SCAN relaxation in VASP, 2 runs (72 atoms): 41 to 73 s each on 16 vCPUs (AMD EPYC, Intel Xeon).", "r²SCAN force constants in VASP, 2 runs (72 atoms): 1,416 to 2,599 s each on 16 vCPUs (AMD EPYC).", "the change in the force constants, and the supercell's stability, 2 runs: 2 s each on 4 vCPUs (AMD EPYC)."]}